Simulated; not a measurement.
{"formula": "K3GdGe3O8(OH)2", "space_group": "Pnma", "property": "a calculation that gave no result", "of": {"calculation": "magnetocrystalline anisotropy", "settings": {"functional": "r2SCAN", "self-consistent": true}}, "method": {"name": "magnetocrystalline anisotropy, for the crystal as relaxed in r²SCAN", "program": "dft"}, "notes": ["The remaining notes are on the crystal's structure and ground state.", "The gap in r²SCAN is typically 20 to 30% too narrow, by our tests.", "r²SCAN can choose the wrong magnetic order, or give one to a crystal that really has none."], "caution": "The crystal's structure or ground state is in some doubt; see the notes after the results.", "structure": {"cell": {"a": 13.74, "b": 13.639, "c": 6.081}, "sites": [["K", "4c", 0.1292, 0.25, 0.078], ["K", "8d", 0.132, 0.0188, 0.4141], ["Gd", "4c", 0.4573, 0.25, 0.9166], ["Ge", "4c", 0.2449, 0.25, 0.5865], ["Ge", "8d", 0.0993, 0.5981, 0.9124], ["O", "4c", 0.1203, 0.25, 0.5727], ["O", "4c", 0.2954, 0.25, 0.8443], ["O", "8d", 0.0323, 0.6289, 0.1443], ["O", "8d", 0.0403, 0.6251, 0.6696], ["O", "8d", 0.1314, 0.0295, 0.917], ["O", "8d", 0.2189, 0.6472, 0.9226], ["H", "8d", 0.0715, 0.0688, 0.8851]], "relaxed_in": "r²SCAN", "starting_structure": "a measured one from the Crystallography Open Database"}, "ground_state": {"method": "r²SCAN", "program": "dft", "energy_above_hull_meV_per_atom": 0, "magnetic_order": "ferromagnetic", "kind_of_order_is_decided_in_this_method": false}, "notes_on_the_results": {"notes": ["The anisotropy is not settled, since the spins' response to spin–orbit coupling comes out unstable. An unstable response may be the method's fault, or the calculated collinear order may be no minimum.", "The remaining notes are on the crystal's structure and ground state.", "The magnetic order is undecided, since the lowest states are too close to rank with confidence."]}, "run_times": {"this_calculation": ["r²SCAN single point with force-theorem magnetic anisotropy, stopped by an error, 3 runs (76 atoms, 8 k-points, spin-polarised): 11 to 19 min each on 16 vCPUs (Intel Xeon), summing to 44 min."]}}